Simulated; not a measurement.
{"formula": "NH4WCl6", "space_group": "C2/c", "property": "refractive index and optical absorption", "method": {"name": "r²SCAN+U+rVV10 by independent particles, moved to HSE06's gap, without excitons, local fields, phonons or spin–orbit coupling", "program": "dft", "known_error": "We have no test on magnets, and in our tests on 54 other crystals with direct gaps over 1.2 eV, it missed the refractive index measured below the gap by 3% on average."}, "notes": ["In a magnet one shift for all transitions is crude, and those within an ion's own shell, which colour many such crystals, are missing. If p, d or f levels of W form a band edge, spin–orbit coupling mixes them, which can brighten a weak or forbidden transition, though not one that parity forbids, and can shrink the spread between polarisations.", "Spin–orbit coupling, which is left out, may change the gap and this spectrum.", "The onsets share the error of HSE06's gap. In our one test on a magnet of a 4d or 5d metal HSE06's gap was about 2 eV wider than the measured one, and in 44 magnetic insulators of 3d metals it missed by 0.7 eV on average.", "Coordinates of k are in the reciprocal axes of the conventional cell.", "The remaining notes are on the crystal's structure and ground state.", "The magnetic orders were compared without spin–orbit coupling, which is strong on W, and can change which is lowest.", "r²SCAN+U+rVV10 can choose the wrong magnetic order, or give one to a crystal that really has none.", "A U can give moments to a compound with one d electron that really has none, as it does the metal SrVO₃, and VO₂, whose ions really pair."], "caution": "Some of these results are doubtful; see the notes after them.", "values": {"refractive_index_at_long_wavelengths": 2.13, "electronic_permittivity": 4.53, "refractive_index_at_589_nm": 2.42, "refractive_index_at_589_nm_by_polarisation": {"along c": 2.35, "along b": 2.37, "perpendicular to the bc plane": 2.53}, "birefringence_at_long_wavelengths": 0.087, "birefringence_at_589_nm": 0.177, "abbe_number": null, "onset_of_direct_absorption_at_1_per_μm_eV": 1.5, "onset_above_band_gap_eV": 0.15, "onset_of_direct_absorption_at_10_per_μm_eV": 2.52, "direct_absorption_at_589_nm_per_μm": 0.41, "efficiency_of_an_ideal_solar_cell_0.5_μm_thick_by_direct_absorption_percent": 20.3}, "structure": {"cell": {"a": 11.638, "b": 6.186, "c": 11.819, "beta": 100.68}, "sites": [["N", "4e", 0, 0.1052, 0.25], ["H", "8f", 0.0309, -0.0101, 0.8199], ["H", "8f", 0.0669, 0.2002, 0.2315], ["W", "4c", 0.25, 0.25, 0], ["Cl", "8f", 0.0795, 0.3985, 0.8963], ["Cl", "8f", 0.147, 0.0618, 0.5336], ["Cl", "8f", 0.2099, 0.4081, 0.17]], "relaxed_in": "r²SCAN+U+rVV10 (U = 3 eV on W)", "starting_structure": "a measured one from the Crystallography Open Database"}, "ground_state": {"method": "r²SCAN+U+rVV10", "program": "dft", "energy_above_hull_meV_per_atom": 0, "magnetic_order": "antiferromagnetic", "kind_of_order_is_decided_in_this_method": false}, "notes_on_the_results": {"notes": ["Every transition is moved down by 0.01 eV, which makes the least direct gap 1.36 eV, as in HSE06. That is also its band gap, to within 0.02 eV.", "The transition across r²SCAN+U+rVV10's least direct gap, at a point near k = (0.31, 0.24, −0.37), is weak: its Kane energy 2|p|²/m is 0.02 eV, as a mean over polarisations. No transition at that point up to 3.0 eV higher has a mean Kane energy of 1 eV.", "Some polarisation reaches 1 per μm at 1.36 eV, and each has done so by 2.12 eV. But they don't all reach it at once until 2.28 eV.", "Up to 8 eV, the mean ε₂, smoothed by 0.1 eV, has peaks of 0.28 at 1.6 eV, 4.4 at 3.3 eV and 3.7 at 6.3 eV.", "Light of 589 nm lies above the direct gap, so the index there is the real part of a complex one, which we haven't tested and which can change fast with the wavelength. The mean index rises by 0.3987 from 656 to 486 nm, for an Abbe number of 3.6, which doesn't count, since the crystal absorbs at or near those wavelengths.", "Sunlight (AM1.5G) offers 34.6 mA/cm² above the band gap of 1.35 eV, of which a film 500 nm thick on a mirror, with no reflection at its front, absorbs 21.2. With only the radiative loss of a perfect absorber with that gap, a film's efficiency would be 20.3%.", "The remaining notes are on the crystal's structure and ground state.", "The magnetic order is undecided, since the lowest states are too close to rank with confidence.", "The gap depends on the order: in r²SCAN+U+rVV10 and on the same k-points, another state, with a net moment of 1.0 μB per formula unit, has a gap that is 0.14 eV narrower.", "The gap in r²SCAN+U+rVV10 may be too narrow, but a U on Mo or W can also open a gap in a crystal that is really a metal."]}, "run_times": {"this_property": ["HSE06 single point with band energies, 2 runs (24 atoms, 24 k-points, spin-polarised): 83 s (bands at 7 k-points) and 92 s (bands at 9 k-points) on 16 vCPUs (AMD EPYC).", "PBEsol+U single point, 2 runs (24 atoms, 9 k-points, spin-polarised): 10 to 15 s each on 4 vCPUs (AMD EPYC).", "PBEsol+U search for the lowest filling of the orbitals (24 atoms, 9 k-points, spin-polarised, light settings): 50 s on 4 vCPUs (AMD EPYC).", "r²SCAN+U+rVV10 single point with independent-particle optics (24 atoms, 98 k-points, 159 bands, k·p interpolation between the k-points, spin-polarised): 89 s on 16 vCPUs (AMD EPYC).", "r²SCAN+U+rVV10 single point with independent-particle optics (24 atoms, 98 k-points, 1 k-point for the optics, 43 empty bands, spin-polarised): 77 s on 16 vCPUs (AMD EPYC).", "Together these used 96 vCPU-minutes."]}}